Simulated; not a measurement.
{"formula": "ScNb5C6", "space_group": "C2/m", "property": "optical response and colour of a metal", "method": {"name": "r²SCAN", "program": "dft", "known_error": "In our tests on 21 metals, its reflectance near 633 nm missed the measured one by 4 percentage points in the median, but by 19 to 28 in copper, TiN and AuAl₂, and in an earlier test by 38 in VN."}, "notes": ["The spectrum is that of independent particles, without local fields or spin–orbit coupling. The free electrons' damping isn't calculated, but taken as 0.1 eV. The transitions between bands are smeared by 0.1 eV, and their lifetimes, which would smooth peaks and dips, are left out.", "A reflectance is a flat surface's at normal incidence, and the colour is that of its mirror reflection in daylight. They and ε are means over polarisations. The film is free-standing and has that mean ε, and the sunlight is AM1.5G. The sphere is far smaller than the wavelength, and a value for a range is a mean over photon energy. The dip is the lowest clear local minimum from 390 to 750 nm, and its place is only rough.", "The lowest plasmon is taken as the first energy at which ε₁ rises through zero with an ε₂ under 2, or under 5 if that zero is sharp. The strongest peak of energy loss can lie far higher. Over 8 eV ε₁ often grazes zero, so the plasmon can be many eV wide, and another zero could have counted. Its energy hasn't been tested against measurement."], "structure": {"cell": {"a": 5.506, "b": 9.533, "c": 5.51, "beta": 109.46}, "sites": [["Sc", "2a", 0, 0, 0], ["Nb", "2d", 0, 0.5, 0.5], ["Nb", "4g", 0, 0.3341, 0], ["Nb", "4h", 0, 0.1637, 0.5], ["C", "4i", 0.2525, 0, 0.7496], ["C", "8j", 0.2472, 0.3319, 0.7455]], "relaxed_in": "r²SCAN", "starting_structure": "a calculated one from the Alexandria database"}, "values": {"unscreened_plasma_energy_of_free_electrons_eV": 5.25, "least_unscreened_plasma_energy_over_polarisations_eV": 4.85, "polarisation_of_plasmon_and_onset": "in the direction in which the crystal conducts best", "lowest_plasmon_eV": 18.09, "interband_onset_eV": null, "reflectance_percent": {"450 nm": 35, "550 nm": 33, "633 nm": 39, "650 nm": 41}, "permittivity_at_633_nm": {"ε1": 0.79, "ε2": 9.0}, "dip_in_reflectance": {"wavelength_nm": 520, "reflectance_percent": 32}, "interband_ε2": {"0.5 eV": 76, "0.75 eV": 38, "1 eV": 18, "1.25 eV": 12, "1.5 eV": 10, "2 eV": 8.5, "3 eV": 11, "5 eV": 13}, "colour_CIELAB": {"L*": 65, "a*": 6, "b*": -2, "C*": 7}, "sunlight_absorbed_by_an_opaque_piece_percent": 45, "daylight_through_a_10_nm_film_percent": 46, "width_of_hyperbolic_range_eV": 0.0, "absorption_of_a_small_sphere_in_water_um2_per_um3": {"400 to 700 nm": 14, "700 to 1350 nm": 9.1}, "mean_interband_ε2_from_800_to_2500_nm": 27}, "ground_state": {"method": "r²SCAN", "program": "dft", "energy_above_hull_meV_per_atom": 0, "magnetic_order": "none"}, "notes_on_the_results": {"notes": ["The free electrons' plasma energy is 5.25 eV (5.9 at 38° from c, 4.9 along b and 4.8 at 18° from a). The plasmon is given for light polarised in the direction in which the crystal conducts best. That polarisation's ε₁ first rises through zero at 1.81 eV, but with an ε₂ of 8.8 that is too damped to count as a plasmon. The lowest zero that is sharp, or has little loss, is the plasmon at 18.09 eV.", "Up to 8 eV, the mean ε₂ of the transitions between bands has a local peak of 17 at 4.1 eV. For light polarised in the direction in which the crystal conducts best, the ε₂ of the transitions between bands is already over 1 at 0.3 eV, the lowest energy that is looked at, so no onset is given. A clear window, in which it stays under 1 just above the plasmon, is looked for only where the plasmon lies under 5 eV.", "At 633 nm, depending on the polarisation, the reflectance runs from 36 to 41%, a contrast of 5 points.", "Between 0.5 and 5 eV, a small sphere of it in water absorbs with its most prominent peak at 1.91 eV, where its cross-section for each volume is 19 μm² per μm³ and ε is −0.68 + 9.8i for the polarisation that absorbs most. By 5 eV that cross-section has risen further, to 40. The sphere's plasmon needs ε₁ near −3.5 and a small ε₂.", "From 5.27 eV to 5.62 eV, ε₁ is negative for one polarisation and positive for another, and that is the widest of several such stretches. But to count as hyperbolic it has to be larger in size than ε₂ in both, and no such range is 0.05 eV wide. Within that stretch it comes nearest at 5.47 eV, where ε is −0.33 + 11i along b and 0.31 + 11i at 34° from a."]}, "run_times": {"this_property": ["r²SCAN single point with independent-particle optics (12 atoms, 8×8×8 k-mesh, 126 bands, k·p interpolation between the k-points): 45 s on 16 vCPUs (AMD EPYC)."]}}